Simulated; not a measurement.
{"property": "binding of a point defect to a dislocation", "host": "Si", "host_structure": "diamond-cubic", "dislocation": "Frank partial of vacancy type", "burgers_vector": "1/3⟨111⟩, 3.14 Å long", "line": "⟨110⟩", "fault_plane": "{111}", "form": "5/7 ring, with every atom fourfold (rings as seen along the line), which in r²SCAN lies 0.07 eV/Å above the lowest form found", "defect": "interstitial Mo", "series": ["Interstitials at the Frank partial of vacancy type in Si, by defect", "Interstitial Mo at the dislocations of Si, by dislocation", "Interstitial Mo at the Frank partial of vacancy type in diamond-cubic elements, by host"], "definition": "The defect's energy in the perfect crystal less that at its best place found at the core, each over the same cell without it, so that a positive value means attraction. The defect is defined by the atoms added and removed, and may take any shape. The main value has the Fermi level at the middle of each method's own gap, and on each side the charge that HSE06 makes stable there, among those found. The cores' own bands keep their filling.", "cell": "A periodic cell of 616 atoms, 15.4 Å long along the line, has two straight dislocations of opposite sign, joined by a ribbon of intrinsic stacking fault. Each lies 16 Å from the nearest other, and the cell was strained to cancel its mean stress, except along the line. One dislocation takes the defect.", "method": "Plane-wave PAW DFT in our DFT code, at 0 K, with no vibrations or spin–orbit coupling. Every run has a cutoff of 330 eV (the middle of its fade, and below the program's default for many elements) and Gaussian smearing of 0.01 eV. r²SCAN relaxed the structures, at its own lattice. The values in HSE06 and a dielectric-dependent r²SCAN hybrid (8.5% exact exchange, which is 1/ε∞ in r²SCAN) are single points on those. Each supercell's energy follows our DFT code's search for lower electronic states, magnetic ones included. The reference is a perfect supercell of 576 atoms with the same length along the line. Forces are under 0.02 eV/Å, at the k-point (¼, ¼, ¼). Charged cells have Kumagai and Oba's correction, with r²SCAN's static permittivity (a mean of 11.7), and the two cells are aligned by the potential at the atoms farthest from the cores. A charge counts only where our own test finds its carriers bound to the defect, and not spread through the cell or along a core. A carrier that only a hybrid's own relaxation would trap is missed.", "search": "At the core the learned potential PET-MAD made 96 relaxations, from unlike hollows and other places and from random leaps. At each charge of the main search another learned potential relaxed 76 starts. In 216 more in all, the interstitial had changed places with a near atom. DFT relaxed 23 structures: the lowest of those, and at other charges its own lowest. The perfect crystal was searched likewise, with 2 in DFT.", "known_errors": "This kind of calculation missed its small check against measurements. In Si, r²SCAN binds neutral O 44% and neutral B 90% more strongly than measured, and neutral Au 53% more weakly, though measurements average over sites. A weaker check of sites, mostly against images of nitride alloys, passed with 9 of 10: in eight cases in GaN, AlN and diamond (four from one experiment) r²SCAN puts the solute on the observed side of the core, as its size alone would, and in GaN it picks the dislocation that gathers more Al, but not the one that gathers more Mg. Binding energies in other hosts, and the charge levels, are unchecked. In 15 repeats, a cell with 1.8 times the atoms changed r²SCAN's binding by 0.025 eV (3%) on average, and by up to 0.08 eV (20%) for a charged dopant in GaAs. In 5, a longer line changed it by 0.016 eV (1%) on average. In 29 random cases, two searches from different seeds, one twice as wide and neither with exchanges of atoms, gave main values within 0.05 eV in 25. For a vacancy and an interstitial in SiC they differed by 0.6 and 0.7 eV (19 and 66%). In 6 cases the energy at some charge differed by over 0.1 eV, so the other charges and the levels are less sure. On 67 bindings in 14 semiconductors, r²SCAN in VASP differed by 0.024 eV (2%) on average, and at most by 0.18 eV (43%), for Cu in InP. That leaves out five in which VASP ended in another spin state, and those in which it gave no value. In 58 tests of r²SCAN, PBEsol and RPBE on small cells, these settings gave forces within 0.5% of those at 600 eV with the default cores.", "charge": {"at_the_core": 0, "in_the_perfect_crystal": 0}, "binding_energy_eV": {"r²SCAN": 1.13, "HSE06": 1.14, "dielectric-dependent r²SCAN hybrid": 1.13}, "agreement": "All find attraction. They span 0.01 eV, or 1% of their mean size.", "by_charge": {"+2": {"r²SCAN at the core": "leaves holes in a band", "r²SCAN in the perfect crystal": "not calculated"}, "+1": {"r²SCAN at the core": "7 Si at 2.37–2.75 Å, 1.0 μB", "r²SCAN in the perfect crystal": "10 Si at 2.44–2.79 Å, 1.0 μB", "binding_eV": {"r²SCAN": 1.22, "HSE06": 1.24}}, "0": {"r²SCAN at the core": "9 Si at 2.39–2.93 Å, 0.0 μB", "r²SCAN in the perfect crystal": "10 Si at 2.44–2.75 Å, 0.0 μB", "binding_eV": {"r²SCAN": 1.13, "HSE06": 1.14}}, "−1": {"r²SCAN at the core": "9 Si at 2.42–3.00 Å, 1.0 μB, but not stable while the clean core is neutral, so the core itself may hold these carriers", "r²SCAN in the perfect crystal": "not calculated"}, "−2": {"r²SCAN at the core": "8 Si at 2.41–2.78 Å, 0.0 μB, but not stable while the clean core is neutral, so the core itself may hold these carriers", "r²SCAN in the perfect crystal": "not calculated"}}, "charge_levels": {"about": "Transitions between the charges that count, in eV above the perfect crystal's valence edge, so with no shallow, hydrogen-like ones. HSE06 has only the charges that r²SCAN makes stable in or near its gap, at the core or in the crystal. The core's are given only within the window in which the clean core stays neutral, as judged by the clean array's bands and by opening a bond to trap two carriers.", "r²SCAN": {"crystal's_gap": 0.77, "in_the_perfect_crystal": {"+1/0": 0.08}, "window": [0.15, 0.54], "at_the_core": "none found", "binding_eV_with_the_Fermi_level_at_the_window's_ends": [1.15, 1.13]}, "HSE06": {"crystal's_gap": 1.15, "in_the_perfect_crystal": {"+1/0": 0.31}, "window": [0.17, 0.92], "at_the_core": {"+1/0": 0.4}, "binding_eV_with_the_Fermi_level_at_the_window's_ends": [1.24, 1.14]}}, "by_place": {"about": "r²SCAN's binding at each unlike place that it relaxed, with the charge +1 there and in the perfect crystal. It leaves out 2 where the defect didn't hold that charge or the other dislocation changed, which may be lower.", "columns": ["x from the core's middle (Å)", "y", "the clean site's volume (% over the crystal's)", "nearest atoms", "binding (eV)"], "rows": [[1.2, 1.1, 2.8, "7 Si at 2.37–2.75 Å", 1.22], [1.2, -1.9, 4.8, "8 Si at 2.31–2.80 Å", 0.89], [0.5, 2.1, 0.3, "9 Si at 2.39–2.86 Å", 0.77], [3.8, 4.2, 3.6, "10 Si at 2.39–2.87 Å", 0.23]]}, "structures_in_r²SCAN": {"about": "Of the main states. Atoms are given in Å from the guest, with z along the line, and at the core y normal to {111}. The crystal's nearest neighbours are 2.36 Å apart. An interstitial's clean site is the six nearest atoms of the clean cell. A Löwdin charge depends on its basis, and suits only a comparison of the two places.", "clean_core": {"period_ang": 3.85, "in_7.70_ang_of_line": {"rings_of_3_4_5_or_7_atoms": {"5": 4, "7": 6}, "atoms_without_their_four_usual_neighbours": {}}, "shortest_and_longest_bonds_ang": {"Si–Si": [2.26, 2.56]}, "least_and_greatest_bond_angle_deg": [85, 134]}, "at_the_core": {"ang_from_the_core's_middle": 1.6, "side": "away from the extra half-plane (stretched)", "clean_site's_Voronoi_volume_percent_over_the_crystal's": 2.8, "electron's_potential_energy_at_the_clean_site_over_the_far_atoms'_eV": -0.16, "nearest_atoms": "9 Si at 2.39–2.93 Å", "host_atoms_that_moved_over_0.3_bonds": 0, "Lowdin_charge_e": 0.16, "moment_added_to_the_cell_muB": 0.0, "atoms": ["Mo 0.00 0.00 0.00", "Si -2.38 0.20 -0.01", "Si 0.21 -2.28 -0.76", "Si 1.57 -0.94 1.61", "Si -1.22 -1.09 2.07", "Si -1.59 -1.06 -1.84", "Si 1.36 1.65 1.79", "Si 0.42 2.79 -0.13", "Si 1.35 -1.03 -2.33", "Si 1.33 1.66 -2.01", "Si -1.91 2.45 -0.06", "Si 0.55 -2.05 3.42"]}, "in_the_perfect_crystal": {"nearest_atoms": "10 Si at 2.44–2.75 Å", "host_atoms_that_moved_over_0.3_bonds": 0, "Lowdin_charge_e": 0.1, "moment_added_to_the_cell_muB": 0.0, "relaxation_volume_from_the_cell's_pressure_ang3": 3.0, "atoms": ["Mo 0.00 0.00 0.00", "Si 1.15 -0.81 1.99", "Si 1.15 -0.81 -1.99", "Si -2.30 -0.81 0.00", "Si 0.00 2.44 0.00", "Si 2.24 -1.59 0.00", "Si -1.12 -1.59 1.94", "Si -2.24 1.59 0.00", "Si -1.12 -1.59 -1.94", "Si 1.12 1.59 1.94", "Si 1.12 1.59 -1.94"]}}, "run_times": ["r²SCAN relaxation of the host alone in the dipole's cell, with a search for lower electronic states, in our DFT code (616 atoms): 462 s on 32 vCPUs (AMD EPYC).", "a search of a defect's sites and shapes, with the learned potential PET-MAD, 2 runs (576 to 616 atoms): 209 to 382 s each on 16 vCPUs (AMD EPYC, Intel Xeon).", "r²SCAN relaxation of the defect in the dipole's cell, with a search for lower electronic states, in our DFT code, 23 runs (617 atoms): 53 to 169 s each on one H100.", "relaxations with a learned potential, and not DFT, 15 runs (577 to 617 atoms): 3 to 28 s each on one shared H100.", "HSE06 single point of the defect in the dipole's cell, with a search for lower electronic states, in our DFT code, 4 runs (617 atoms): 73 to 79 s each on one H100.", "HSE06 single point of the host alone in the dipole's cell, with a search for lower electronic states, in our DFT code (616 atoms): 51 s on one H200.", "r²SCAN relaxation of carriers that the clean core traps, in the dipole's cell, with a search for lower electronic states, in our DFT code, 2 runs (616 atoms): 401 to 707 s each on 32 vCPUs (AMD EPYC).", "dielectric-dependent r²SCAN hybrid single point of the defect in the dipole's cell, with a search for lower electronic states, in our DFT code (617 atoms): 120 s on one H100.", "dielectric-dependent r²SCAN hybrid single point of the host alone in the dipole's cell, with a search for lower electronic states, in our DFT code (616 atoms): 67 s on one H200.", "r²SCAN relaxation of the host alone in the perfect supercell, with a search for lower electronic states, in our DFT code (576 atoms): 321 s on 32 vCPUs (AMD EPYC).", "r²SCAN relaxation of the defect in the perfect supercell, with a search for lower electronic states, in our DFT code, 2 runs (577 atoms): 940 to 1,292 s each on 32 vCPUs (AMD EPYC).", "HSE06 single point of the defect in the perfect supercell, with a search for lower electronic states, in our DFT code, 2 runs (577 atoms): 57 to 118 s each on one H200.", "HSE06 single point of the host alone in the perfect supercell, with a search for lower electronic states, in our DFT code (576 atoms): 47 s on one H100.", "dielectric-dependent r²SCAN hybrid single point of the defect in the perfect supercell, with a search for lower electronic states, in our DFT code (577 atoms): 160 s on one H200.", "dielectric-dependent r²SCAN hybrid single point of the host alone in the perfect supercell, with a search for lower electronic states, in our DFT code (576 atoms): 56 s on one H200."]}